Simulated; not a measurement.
{"formula": "SrSO4", "space_group": "I4_1/a", "property": "band gap under pressure", "method": {"name": "r²SCAN, from cells of slightly less and more volume with the shape and atoms relaxed, at 0 K", "program": "dft", "known_error": "In our tests of r²SCAN on nine mostly stiff crystals without moments, the gap's dE/d ln V was on average 1.0 eV from the measured one and its dE/dP 7 meV per GPa, though a soft crystal's error per GPa can be many times that."}, "notes": ["The remaining notes are on the crystal's structure and ground state.", "The gap in r²SCAN is typically 20 to 30% too narrow, by our tests."], "structure": {"origin_choice": 2, "cell": {"a": 5.018, "c": 12.175}, "sites": [["Sr", "4a", 0, 0.25, 0.125], ["S", "4b", 0, 0.25, 0.625], ["O", "16f", 0.0851, 0.0211, 0.6933]], "relaxed_in": "r²SCAN", "starting_structure": "a calculated one from the Open Quantum Materials Database"}, "values": {"gap_slope_with_pressure_meV_per_GPa": 93.6, "gap_slope_with_log_volume_eV": -7.59, "least_direct_gap_slope_with_log_volume_eV": -7.87, "hydrostatic_bulk_modulus_GPa": 81.1}, "measured": ["Measured on SrSO4 (Pnma): bulk modulus 82 GPa.", "Measured on SrSO4 (celestine, Pnma): bulk modulus 81.9 GPa (adiabatic).", "Measured on SrSO4 (celestite, Pnma): bulk modulus 82.5 GPa (isotropic polycrystal average)."], "ground_state": {"method": "r²SCAN", "program": "dft", "energy_above_hull_meV_per_atom": 37, "band_gap_eV": 6.82, "magnetic_order": "none"}, "notes_on_the_results": {"notes": ["With 2% less and more volume (steps of 0.02 in ln V), and the shape and atoms relaxed, the pressure changes by +1.71 and −1.53 GPa, which is a bulk modulus of 81.1 GPa. Each 1% of volume changes a by 0.28% and c by 0.43%.", "The r²SCAN gap changes by +153 meV when squeezed and by −151 meV when stretched, so dE/d ln V is −7.59 eV and dE/dP is 93.6 meV per GPa.", "The least direct gap changes by +158 meV when squeezed and by −157 meV when stretched, so its dE/d ln V is −7.87 eV and its dE/dP is 97.1 meV per GPa.", "The remaining notes are on the crystal's structure and ground state.", "The crystal lies 37 meV per atom above another structure of this formula, one built by analogy with a form of SrSeO₄, in space group P2_1/c.", "Another structure of this formula, a measured one (COD 9004483) in space group Pnma, lies 34 meV per atom below the crystal."]}, "run_times": {"this_property": ["r²SCAN relaxation in a fixed cell, 5 runs (12 atoms, 243 k-points): from 4 s (4 steps) to 12 s (3 steps) on 16 vCPUs, summing to 44 s.", "r²SCAN single point with band energies, 3 runs (12 atoms, 75 k-points, bands at 27 k-points): 10 s each on 4 vCPUs (Intel Xeon), summing to 30 s.", "Together these used 14 vCPU-minutes."]}}